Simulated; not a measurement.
{"formula": "C12H12O7", "space_group": "P-1", "property": "effective masses", "method": {"name": "r²SCAN+rVV10 without spin–orbit coupling or phonons, as the bare bands' conductivity masses, averaged over each edge's carriers at 300 K", "program": "The DFT code and BoltzTraP2 26.3.1"}, "notes": ["A carrier's mass is the harmonic mean over directions.", "The distance to the next band is the least at one k-point, among the states within 0.1 eV of the edge.", "A density-of-states mass gives the effective density of states at 300 K, and can lie under the conductivity mass where a band isn't parabolic.", "Values are capped at 50 mₑ. A heavier mass is only rough, and the interpolation's noise can make it far too light.", "Coordinates of k are in the reciprocal axes of the conventional cell.", "The remaining notes are on the crystal's structure and ground state.", "In a crystal of molecules, the gap in r²SCAN+rVV10 was typically 35 to 45% narrower than by G₀W₀ in our tests."], "values": {"electron_mass_mₑ": 7.3, "electron_masses_by_direction_mₑ": {"at 5° from the normal to the bc plane": 3.4, "at 2° from b": 9.2, "normal to the ab plane": "over 50"}, "electron_density_of_states_mass_mₑ": 8.3, "effective_density_of_conduction_states_at_300_K_per_cm3": 6e+20, "conduction_bottom_at": "zone-boundary point k = (0.5, 0.5, 0.5)", "distance_to_the_next_conduction_band_eV": 0.0, "hole_mass_mₑ": 8.4, "hole_masses_by_direction_mₑ": {"at 2° from a": 4.3, "at 2° from the normal to the ac plane": 7.9, "normal to the ab plane": "over 50"}, "hole_density_of_states_mass_mₑ": 6.0, "effective_density_of_valence_states_at_300_K_per_cm3": 3.7e+20, "valence_top_at": "zone-boundary point k = (0.5, 0.5, 0.5)", "distance_to_the_next_valence_band_eV": 0.07}, "structure": {"cell": {"a": 4.989, "b": 7.662, "c": 14.872, "alpha": 88.29, "beta": 84.86, "gamma": 73.35}, "sites": [["C", "2i", 0.0206, 0.4157, 0.1577], ["C", "2i", 0.0295, 0.961, 0.2424], ["C", "2i", 0.0692, 0.8486, 0.7732], ["C", "2i", 0.1241, 0.2071, 0.4327], ["C", "2i", 0.1355, 0.1161, 0.6969], ["C", "2i", 0.1459, 0.6532, 0.5377], ["C", "2i", 0.2332, 0.4534, 0.0873], ["C", "2i", 0.292, 0.8365, 0.1994], ["C", "2i", 0.3182, 0.7439, 0.7292], ["C", "2i", 0.3865, 0.0151, 0.6535], ["C", "2i", 0.454, 0.8984, 0.1214], ["C", "2i", 0.4763, 0.8277, 0.6701], ["H", "2i", 0.0352, 0.4831, 0.2205], ["H", "2i", 0.0609, 0.2613, 0.6842], ["H", "2i", 0.0702, 0.0923, 0.4044], ["H", "2i", 0.1917, 0.5274, 0.8631], ["H", "2i", 0.2379, 0.1571, 0.4923], ["H", "2i", 0.3049, 0.6335, 0.006], ["H", "2i", 0.3182, 0.9569, 0.0679], ["H", "2i", 0.3952, 0.5982, 0.7395], ["H", "2i", 0.3739, 0.2162, 0.9042], ["H", "2i", 0.4808, 0.6273, 0.458], ["H", "2i", 0.4641, -0.0076, 0.8583], ["H", "2i", 0.5118, 0.0819, 0.6099], ["O", "2i", 0.0921, 0.2246, 0.1687], ["O", "2i", 0.1488, 0.6153, 0.0504], ["O", "2i", 0.2181, 0.4979, 0.5682], ["O", "2i", 0.2824, 0.2858, 0.369], ["O", "2i", 0.294, 0.7203, 0.4762], ["O", "2i", 0.3728, 0.679, 0.2273], ["O", "2i", 0.4611, 0.3425, 0.068]], "relaxed_in": "r²SCAN+rVV10", "starting_structure": "a measured one from the Crystallography Open Database"}, "ground_state": {"method": "r²SCAN+rVV10", "program": "dft", "energy_above_hull_meV_per_atom": 213, "magnetic_order": "none"}, "notes_on_the_results": {"notes": ["Electrons, whose edge lies at the zone-boundary point k = (0.5, 0.5, 0.5): 3.36 mₑ at 5° from the normal to the bc plane, 9.22 at 2° from b and 160 normal to the ab plane, with a harmonic mean of 7.27. Their density-of-states mass, with all bands and valleys, is 8.29 mₑ. At the edge's own wavevector, the next band lies 0.01 eV higher. Among the states within 0.1 eV of the edge, that vertical distance falls to zero.", "Holes, whose edge lies at the zone-boundary point k = (0.5, 0.5, 0.5): 4.35 mₑ at 2° from a, 7.87 at 2° from the normal to the ac plane and 1300 normal to the ab plane, with a harmonic mean of 8.39. Their density-of-states mass, with all bands and valleys, is 6.04 mₑ. At the edge's own wavevector, the next band lies 0.10 eV lower. Among the states within 0.1 eV of the edge, that vertical distance falls to about 0.07 eV.", "The remaining notes are on the crystal's structure and ground state.", "Its volume ends 8% smaller than in the measured structure from which it began. The calculation leaves out thermal and zero-point expansion."], "on_the_method": {"known_error": "We have no test on crystals of molecules or on bands as narrow as its electrons' and holes', whose masses depend strongly on the functional, and whose real carriers often hop as small polarons."}}, "run_times": {"this_property": ["r²SCAN+rVV10 single point with band energies, 5 runs (62 atoms, 24 k-points): from 6 s (bands at 1 k-point) to 45 s (bands at 320 k-points) on 16 vCPUs, summing to 2.0 min.", "BoltzTraP2, band interpolation and Boltzmann transport (62 atoms, 8 bands, 222 irreducible k-points): 6 s on 4 vCPUs (AMD EPYC).", "Together these used 33 vCPU-minutes."]}}